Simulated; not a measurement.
{"formula": "In2GaSn", "space_group": "P4/mmm", "property": "Bader charges", "method": {"name": "r²SCAN, with Bader's analysis of the density", "program": "our DFT code", "known_error": "In our tests on over 100 crystals, our DFT code's and VASP's mean charges of an element differed by 0.01 e in the median, and by about 0.3 e at most, in perchlorates, where our DFT code's match a calculation with all the electrons."}, "notes": ["A Bader charge is not an oxidation state: in a salt it's usually smaller, and in an alloy it also counts how the atoms share the space.", "Our own script averages the atoms' charges, and gives any maximum of the density on a bond between two like atoms of a non-metal or metalloid to those atoms.", "Electrons between the atoms, as in an electride, count as an atom's unless the density has a maximum there.", "The values leave out spin–orbit coupling.", "The remaining notes are on the crystal's structure and ground state.", "r²SCAN puts grey tin, the reference for Sn, about 0.1 eV per atom too far below white tin, the metal (against the real difference in Mehl et al., arXiv:2010.07168). So a metal's formation energy can be about 0.1 eV too high for each Sn atom, as our fit to measured intermetallics also finds, with a wide scatter. That changes its energy above the hull only where elemental Sn is a competing phase."], "caution": "The crystal's structure or ground state is in some doubt; see the notes after the results.", "structure": {"cell": {"a": 4.364, "c": 5.183}, "sites": [["In", "2e", 0, 0.5, 0.5], ["Ga", "1a", 0, 0, 0], ["Sn", "1c", 0.5, 0.5, 0]], "relaxed_in": "r²SCAN", "starting_structure": "a calculated one from the Alexandria database"}, "values": {"mean_charges_e": {"In": 0.07, "Ga": -0.07, "Sn": -0.07}, "mean_basin_volumes_Å3": {"In": 24.6, "Ga": 22.1, "Sn": 27.4}}, "ground_state": {"method": "r²SCAN", "program": "our DFT code", "energy_above_hull_meV_per_atom": 120, "magnetic_order": "none"}, "notes_on_the_results": {"notes": ["The remaining notes are on the crystal's structure and ground state.", "The crystal's relaxation moved far from the starting structure."]}, "run_times": {"this_property": ["Our DFT code, r²SCAN single point with Bader charges (4 atoms, 2,178 k-points): 16 s on 4 vCPUs (AMD EPYC)."]}}